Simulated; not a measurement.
{"formula": "Zn2V2O7", "space_group": "C2/c", "property": "point defect", "of": {"defect": "Mo on V's site"}, "method": {"name": "DD-RSH-CAM supercell at one k-point, with the atoms held where r²SCAN left them after a search in PBEsol, and corrected for its size", "program": "Our DFT code for the hybrid's energies, with VASP 6.6.1 for the search and the defect's orbitals, our DFT code for the band gap and the permittivities, and pydefect 0.10.1 for the correction", "known_error": "Seventeen donors' levels were 0.19 eV from measured ones on average, but the six deeper than 0.1 eV were 0.4 off and the worst 1.7. Those checks against measurement, and any on this hybrid's levels in the notes, took its energies from VASP, and weren't repeated with our DFT code's, which are used here."}, "notes": ["Charges from +1 to −1 were calculated, in a supercell of 88 atoms whose images lie 10.1 Å apart. There, at one mean-value k-point, away from Γ, VASP relaxed seven defect structures with PBEsol, and then, with r²SCAN, the best at each charge that the defect held. A relaxation stops, often at its first step in the second functional, once it is predicted to gain under 4 meV more in the first or 8 meV in the second, and that gain is counted. One that runs out of steps may have up to 50 meV left. The size correction (after Kumagai and Oba) uses a static permittivity of 8.7 to 10.6 by axis.", "Only the nearest neighbours are listed, so longer bonds may be left out.", "The remaining notes are on the crystal's structure and ground state.", "In our tests on thirteen oxides of pentavalent V, the gap in r²SCAN was from 13% narrower than the measured one to 30% wider, and more often wider."], "caution": "Some of these results are doubtful; see the notes after them.", "structure": {"cell": {"a": 7.47, "b": 8.262, "c": 10.1, "beta": 111.62}, "sites": [["Zn", "8f", 0.1773, 0.0744, 0.4791], ["V", "8f", 0.2436, 0.255, 0.7936], ["O", "4e", 0, 0.6879, 0.25], ["O", "8f", 0.1108, 0.096, 0.105], ["O", "8f", 0.2156, 0.2703, 0.3618], ["O", "8f", 0.2169, 0.4163, 0.1143]], "relaxed_in": "r²SCAN", "starting_structure": "a calculated one from the Materials Project"}, "values": {"host_band_gap_eV": 5.81, "stable_charges": [1, 0], "further_charges_may_be_stable": true, "transition_levels": [{"charges": "+1/0", "above_valence_band_eV": 3.73, "below_conduction_band_eV": 2.08}]}, "ground_state": {"method": "r²SCAN", "program": "our DFT code", "energy_above_hull_meV_per_atom": 0, "magnetic_order": "none"}, "notes_on_the_results": {"notes": ["VASP then ran DD-RSH-CAM on three of the defect's structures and on the perfect cell, with the atoms held. Those are the states that were stable in r²SCAN or might become so, and the hybrid hasn't tested any other charge. The valence-band top is the perfect cell's highest level, moved by r²SCAN's step from its k-point to the true top, and the gap of 5.8 eV is DD-RSH-CAM's by our DFT code. DD-RSH-CAM's share of exact exchange falls from 100% at short range to 24% at long range, which is the inverse of the crystal's electronic permittivity, and is half way between at 0.4 Å. Where a band edge is made of d levels whose shell isn't full, DD-RSH-CAM's gap can be far too wide: by 1 to 3 eV in the monoxides from MnO to NiO (Liu et al., 2020, J. Phys.: Condens. Matter 32, 015502). In our tests it is 0.7 eV too wide in TiO₂, whose shell is empty, and in LiCoO₂, whose cobalt has no moment, it is 6.5 eV where HSE06 gives 4.2. Our DFT code then ran each of VASP's DD-RSH-CAM supercells again, with its own PAW files, starting from VASP's spins, and sought no other spin. The hybrid's energies and forces, the potentials for its size corrections and the perfect cell's levels are all our DFT code's. VASP's runs give only the shapes and heights of the defect's orbitals, which decide whether a state counts, and the atoms' shares of the spin.", "As the Fermi level rises through the gap, the defect's charge goes from +1 to 0. (+1/0) lies 3.73 eV above the valence-band top and 2.08 eV below the conduction-band bottom. No negative state was found to be stable in the gap (but no starting structure put a second electron into the first one's distortion).", "Counting from the valence-band top, the study from r²SCAN's energies, in HSE06's gap of 4.0 eV, has (+1/0) at 3.13 eV. That puts (+1/0) 0.91 eV below HSE06's conduction-band bottom. That study's energy at a charge of 0 isn't plain r²SCAN's, whose self-interaction tends to spread a carrier. The trapped electron's energy is taken from its orbital, as calculated in the same structure without that carrier. That study's figures are by VASP.", "At a charge of +1, it has 4 O at 1.73 to 1.81 Å, where V had 4 O at 1.66 to 1.77 Å. At a charge of 0, with one unpaired electron and 91% of the atoms' spin on one V, it has 4 O at 1.75 to 1.79 Å, where V had 4 O at 1.66 to 1.77 Å.", "At a charge of 0, DD-RSH-CAM leaves a force of 2.6 eV/Å, net of any in the perfect cell, on an atom, so that state might gain up to some tenths of an eV by relaxing. With self-interaction taken out, the study in r²SCAN traps an electron 0.91 eV from the conduction-band bottom, at a charge of 0. Methods can differ by half an eV or more on such a carrier, even on one structure.", "Where Mo has a partly filled d or f shell, its levels are less sure, since its structures and spins are r²SCAN's, and a hybrid too can misplace such a shell. At a charge of −1 the extra electrons spread widely from each of the search's usual starting structures that settled in PBEsol, whose conduction band lies too low. So three distorted starting structures were relaxed again at a k-point where that band lies 0.11 eV higher. None gave a settled structure with those electrons localised in the gap. A DX centre isn't ruled out."]}, "run_times": {"this_property": ["Our DFT code, r²SCAN DFPT permittivity and Born charges with their ground state (22 atoms, 48 k-points, further k-points of its own for the field's response): 16 s on 16 vCPUs (AMD EPYC).", "Our DFT code, RPA@r²SCAN dielectric matrix at one q-point with its ground state (22 atoms, 3 k-points, 1,209 empty bands, 150 eV screening cutoff): 27 s on 16 vCPUs (AMD EPYC).", "Our DFT code, DD-RSH-CAM single point (22 atoms, 30 k-points): 93 s on 16 vCPUs (AMD EPYC).", "Our DFT code, DD-RSH-CAM's screened stand-in single point with band energies (22 atoms, 30 k-points, bands at 2 k-points): 1.9 min on 16 vCPUs (AMD EPYC).", "Our DFT code, r²SCAN single point (22 atoms, 30 k-points): 11 s on 4 vCPUs (AMD EPYC).", "Our DFT code, HSE06 single point with band energies (22 atoms, 30 k-points, bands at 2 k-points): 1.9 min on 16 vCPUs (AMD EPYC).", "Our DFT code, r²SCAN single point with band energies (22 atoms, 75 k-points, bands at 4 k-points): 13 s on 4 vCPUs (AMD EPYC).", "Our DFT code, r²SCAN DFPT Γ-point phonons, permittivity and Born charges with their ground state (22 atoms, 48 k-points, further k-points of its own for the field's response): 45 s on 16 vCPUs (AMD EPYC).", "pydefect, finite-size charge corrections, 16 runs: 2 to 4 s each on 4 vCPUs, summing to 45 s.", "Our DFT code, DD-RSH-CAM single point of a supercell, 4 runs (88 atoms, 1 k-point): from 11 min (spin-polarised) to 19 min on 4 vCPUs (Intel Xeon), summing to 60 min.", "Its runs, timed or not, include those on the perfect crystal, and the semilocal search for the defect's structures."]}}